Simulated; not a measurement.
{"formula": "Ca2TiPt3Ge4", "space_group": "P-4m2", "property": "optical response and colour of a metal", "method": {"name": "r²SCAN", "program": "dft", "known_error": "In our tests on 21 metals, its reflectance near 633 nm missed the measured one by 4 percentage points in the median, but by 19 to 28 in copper, TiN and AuAl₂, and in an earlier test by 38 in VN."}, "notes": ["The spectrum is that of independent particles, without local fields or spin–orbit coupling. The free electrons' damping isn't calculated, but taken as 0.1 eV. The transitions between bands are smeared by 0.1 eV, and their lifetimes, which would smooth peaks and dips, are left out.", "A reflectance is a flat surface's at normal incidence, and the colour is that of its mirror reflection in daylight. They and ε are means over polarisations. The film is free-standing and has that mean ε, and the sunlight is AM1.5G. The sphere is far smaller than the wavelength, and a value for a range is a mean over photon energy.", "The lowest plasmon is taken as the first energy at which ε₁ rises through zero with an ε₂ under 2, or under 5 if that zero is sharp. The strongest peak of energy loss can lie far higher. Over 8 eV ε₁ often grazes zero, so the plasmon can be many eV wide, and another zero could have counted. Its energy hasn't been tested against measurement."], "structure": {"cell": {"a": 4.163, "c": 10.929}, "sites": [["Ca", "2g", 0, 0.5, 0.251], ["Ti", "1a", 0, 0, 0], ["Pt", "1b", 0.5, 0.5, 0], ["Pt", "2g", 0, 0.5, 0.6278], ["Ge", "1c", 0.5, 0.5, 0.5], ["Ge", "1d", 0, 0, 0.5], ["Ge", "2g", 0, 0.5, 0.8583]], "relaxed_in": "r²SCAN", "starting_structure": "a calculated one from the Alexandria database"}, "values": {"unscreened_plasma_energy_of_free_electrons_eV": 3.6, "least_unscreened_plasma_energy_over_polarisations_eV": 1.88, "polarisation_of_plasmon_and_onset": "across c", "lowest_plasmon_eV": 15.36, "interband_onset_eV": null, "reflectance_percent": {"450 nm": 48, "550 nm": 59, "633 nm": 57, "650 nm": 57}, "permittivity_at_633_nm": {"ε1": -1.8, "ε2": 22}, "interband_ε2": {"0.5 eV": 64, "0.75 eV": 38, "1 eV": 26, "1.25 eV": 21, "1.5 eV": 18, "2 eV": 21, "3 eV": 8.1, "5 eV": 7.5}, "plasmonic_quality_−ε1/ε2_at_633_nm": 0.08, "colour_CIELAB": {"L*": 80, "a*": -3, "b*": 9, "C*": 10}, "sunlight_absorbed_by_an_opaque_piece_percent": 43, "daylight_through_a_10_nm_film_percent": 26, "width_of_hyperbolic_range_eV": 0.0, "absorption_of_a_small_sphere_in_water_um2_per_um3": {"400 to 700 nm": 22, "700 to 1350 nm": 5.9}, "mean_interband_ε2_from_800_to_2500_nm": 30}, "ground_state": {"method": "r²SCAN", "program": "dft", "energy_above_hull_meV_per_atom": 81, "magnetic_order": "none"}, "notes_on_the_results": {"notes": ["The free electrons' plasma energy is 3.60 eV (4.2 across c and 1.9 along c). The plasmon is given for light polarised across c, where the crystal conducts best. That polarisation's ε₁ first rises through zero at 1.52 eV, but with an ε₂ of 18 that is too damped to count as a plasmon. The lowest zero that is sharp, or has little loss, is the plasmon at 15.36 eV.", "Up to 8 eV, the mean ε₂ of the transitions between bands has a local peak of 25 at 1.8 eV. For light polarised across c, the ε₂ of the transitions between bands is already over 1 at 0.3 eV, the lowest energy that is looked at, so no onset is given. A clear window, in which it stays under 1 just above the plasmon, is looked for only where the plasmon lies under 5 eV.", "At 633 nm, by axis, ε is −3.4 + 17i across c and 1.4 + 31i along c. Depending on the polarisation, it reflects 56% across c and 60% along c, a contrast of 4 points.", "The absorption of a small sphere of it in water has no strong, clear peak between 0.5 and 5 eV, but rises to 54 μm² per μm³ by 5 eV. The sphere's plasmon needs ε₁ near −3.5 and a small ε₂.", "From 4.59 eV to 6.91 eV, ε₁ is negative for one polarisation and positive for another, and that is the widest of several such stretches. But to count as hyperbolic it has to be larger in size than ε₂ in both, and no such range is 0.05 eV wide. Within that stretch it comes nearest at 5.73 eV, where ε is 1.7 + 6.7i across c and −1.8 + 7.1i along c."]}, "run_times": {"this_property": ["r²SCAN single point with independent-particle optics (10 atoms, 324 k-points, 162-point k-mesh for the optics, 159 bands, k·p interpolation between the k-points): 2.2 min on 4 vCPUs (AMD EPYC)."]}}